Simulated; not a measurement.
{"formula": "KCuNpS3", "space_group": "Cmcm", "property": "effective masses", "method": {"name": "r²SCAN without spin–orbit coupling or phonons, as the bare bands' conductivity masses, averaged over each edge's carriers at 300 K", "program": "The DFT code and BoltzTraP2 26.3.1"}, "notes": ["A carrier's mass is the harmonic mean over directions.", "The distance to the next band is the least at one k-point, among the states within 0.1 eV of the edge.", "A density-of-states mass is that of one band with both spins which would hold as many carriers.", "The moments are held in their order, which a real crystal may have lost at 300 K. Another order, even of nearly the same energy, can halve or double a heavy mass.", "In reality an actinide's 5f bands are much changed by spin–orbit coupling and by correlation, which are left out, so the figures for any edge that is made of them are only a rough guide.", "Coordinates of k are in the reciprocal axes of the conventional cell.", "The remaining notes are on the crystal's structure and ground state.", "A partly filled 5f shell has several states in r²SCAN, and a calculation can end in one that is up to 0.1 eV per atom above the lowest, with another gap and another ranking of the magnetic orders.", "The ground state's moments on neptunium are the spins alone, without the orbital moments that spin–orbit coupling brings. The real moments on neptunium, and their order, may be quite different, or they may vanish.", "r²SCAN puts the filled 5f levels of neptunium too high and the empty ones too low, so the real gap may be much wider than r²SCAN's.", "r²SCAN can choose the wrong magnetic order, or give one to a crystal that really has none."], "caution": "Some of these results are doubtful; see the notes after them.", "structure": {"cell": {"a": 3.982, "b": 13.916, "c": 10.31}, "sites": [["K", "4c", 0, 0.2569, 0.25], ["Cu", "4c", 0, 0.5329, 0.25], ["Np", "4a", 0, 0, 0], ["S", "4c", 0, 0.939, 0.25], ["S", "8f", 0, 0.3768, 0.5644]], "relaxed_in": "r²SCAN", "starting_structure": "a measured one from the Crystallography Open Database"}, "values": {"electron_mass_mₑ": 3.8, "electron_masses_by_direction_mₑ": {"along c": 2.6, "along a": 2.7, "along b": 28}, "electron_density_of_states_mass_mₑ": 4.2, "effective_density_of_conduction_states_at_300_K_per_cm3": 2.2e+20, "conduction_bottom_at": "zone-boundary point k = (0, 1, 0)", "distance_to_the_next_conduction_band_of_its_spin_eV": 0.0, "distance_to_the_conduction_bottom_of_the_other_spin_eV": 0.67, "hole_mass_mₑ": 3.0, "hole_masses_by_direction_mₑ": {"along a": 2.1, "along c": 2.2, "along b": 12}, "hole_density_of_states_mass_mₑ": 4.0, "effective_density_of_valence_states_at_300_K_per_cm3": 2e+20, "valence_top_at": "near k = (0.43, 1, 0)", "distance_to_the_next_valence_band_of_its_spin_eV": 0.01, "distance_to_the_valence_top_of_the_other_spin_eV": 0.26}, "ground_state": {"method": "r²SCAN", "program": "dft", "energy_above_hull_meV_per_atom": 0, "magnetic_order": "ferromagnetic", "kind_of_order_is_decided_in_this_method": false}, "notes_on_the_results": {"notes": ["HSE06 puts the conduction bottom near k = (0.34, 0.44, 0), so the electrons' masses may differ from these.", "HSE06 puts the valence top at zone-boundary point k = (0.5, 0.5, 0), so the holes' masses may differ from these.", "The gap of these bands, 0.93 eV, is well under HSE06's, 1.98, so their edges may be other states than the real ones, or have other shapes.", "The remaining notes are on the crystal's structure and ground state.", "The magnetic order is undecided, since the states that were compared may fill their orbitals differently.", "An earlier run with moments ended about 31 meV per atom below the ground state that is given, in a state of the electrons that the final runs didn't find again. So the crystal's energy is probably too high by about that, and the differences between its magnetic orders are in doubt."], "on_the_method": {"known_error": "We have no test on magnets or on bands as narrow as its electrons' and holes', whose masses depend strongly on the functional, and whose real carriers often hop as small polarons."}}, "run_times": {"this_property": ["r²SCAN single point with band energies, 7 runs (12 atoms, 144 k-points, spin-polarised): from 2.0 min (bands at 257 k-points) to 3.0 min (bands at 320 k-points) on 16 vCPUs (AMD EPYC), summing to 17 min.", "BoltzTraP2, band interpolation and Boltzmann transport (12 atoms, 16 bands, 723 irreducible k-points): 24 s on 4 vCPUs (AMD EPYC).", "Together these used 4.5 vCPU-hours."]}}